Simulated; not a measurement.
{"formula": "Li3V2O4F2", "space_group": "P2_1/m", "property": "effective masses", "method": {"name": "r²SCAN+U without spin–orbit coupling or phonons, as the bare bands' conductivity masses, averaged over each edge's carriers at 300 K", "program": "The DFT code and BoltzTraP2 26.3.1"}, "notes": ["A carrier's mass is the harmonic mean over directions.", "The distance to the next band is the least at one k-point, among the states within 0.1 eV of the edge.", "A density-of-states mass is that of one band with both spins which would hold as many carriers.", "The moments are held in their order, which a real crystal may have lost at 300 K. Another order, even of nearly the same energy, can halve or double a heavy mass.", "Values are capped at 50 mₑ. A heavier mass is only rough, and the interpolation's noise can make it far too light.", "These masses can depend strongly on the U, and with the same U two codes differed by a quarter in one of our tests. Real carriers in such a crystal may hop as small polarons, which are left out.", "Coordinates of k are in the reciprocal axes of the conventional cell.", "The remaining notes are on the crystal's structure and ground state.", "In our tests on oxides, the gap in r²SCAN with a U missed measured ones by 0.5 eV on average, and was about as often too wide as too narrow.", "r²SCAN+U can choose the wrong magnetic order, or give one to a crystal that really has none."], "caution": "Some of these results are doubtful; see the notes after them.", "values": {"electron_mass_mₑ": 7.6, "electron_masses_by_direction_mₑ": {"along a": 3.9, "along b": 7.3, "normal to the ab plane": "over 50"}, "electron_density_of_states_mass_mₑ": 9.9, "effective_density_of_conduction_states_at_300_K_per_cm3": 7.8e+20, "conduction_bottom_at": "near k = (0.5, 0.42, −0.48)", "distance_to_the_next_conduction_band_of_its_spin_eV": 0.0, "distance_to_the_conduction_bottom_of_the_other_spin_eV": 0.7, "hole_mass_mₑ": 2.3, "hole_masses_by_direction_mₑ": {"along a": 1.1, "along b": 2.8, "normal to the ab plane": "over 50"}, "hole_density_of_states_mass_mₑ": 2.7, "effective_density_of_valence_states_at_300_K_per_cm3": 1.1e+20, "valence_top_at": "Γ", "distance_to_the_next_valence_band_of_its_spin_eV": 0.28, "distance_to_the_valence_top_of_the_other_spin_eV": 2.48}, "structure": {"cell": {"a": 5.035, "b": 5.971, "c": 7.768, "beta": 103.2}, "sites": [["Li", "2e", 0.3254, 0.25, 0.3773], ["Li", "4f", 0.2162, 0.5011, 0.6157], ["V", "2a", 0, 0, 0], ["V", "2e", 0.514, 0.25, 0.9896], ["O", "2e", 0.2224, 0.25, 0.1273], ["O", "2e", 0.7699, 0.25, 0.8632], ["O", "4f", 0.292, -0.0027, 0.864], ["F", "2d", 0.5, 0, 0.5], ["F", "2e", 0.023, 0.25, 0.4826]], "relaxed_in": "r²SCAN+U (U = 1 eV on V)", "starting_structure": "a calculated one from the Materials Project"}, "ground_state": {"method": "r²SCAN+U", "program": "dft", "energy_above_hull_meV_per_atom": 79, "magnetic_order": "ferromagnetic", "kind_of_order_is_decided_in_this_method": false}, "notes_on_the_results": {"notes": ["The conduction band comes within 0.02 eV of its bottom at the zone-boundary point k = (0, 0, 0.5) too.", "Electrons, whose edge lies at a point near k = (0.5, 0.42, −0.48): 3.90 mₑ along a, 7.28 along b and 380 normal to the ab plane, with a harmonic mean of 7.57. Their band comes within 0.02 eV of that edge at the zone-boundary point k = (0, 0, 0.5), where the gap counts as direct. Their density-of-states mass, that of one band with both spins which would hold as many carriers as all their valleys do, is 9.85 mₑ. At the edge's own wavevector, the next band of its spin lies 0.04 eV higher. Among the states within 0.1 eV of the edge, that vertical distance falls to zero. The other spin's edge lies about 0.70 eV higher.", "The valence band comes within 0.02 eV of its top at the zone-boundary point k = (0, 0, 0.5) too.", "Holes, whose edge lies at Γ: 1.06 mₑ along a, 2.84 along b and 1500 normal to the ab plane, with a harmonic mean of 2.32. Their band comes within 0.02 eV of that edge at the zone-boundary point k = (0, 0, 0.5), where the gap counts as direct. Their density-of-states mass, that of one band with both spins which would hold as many carriers as all their valleys do, is 2.70 mₑ. At the edge's own wavevector, the next band of its spin lies 0.37 eV lower. Among the states within 0.1 eV of the edge, that vertical distance falls to about 0.28 eV. The other spin's edge lies about 2.48 eV lower.", "HSE06 puts the conduction bottom at Γ, so the electrons' masses may differ from these.", "The gap of these bands, 0.56 eV, is well under HSE06's, 1.82, but HSE06 can overstate the gaps of such compounds, so either may be the nearer.", "The real crystal may be a metal, without these band edges.", "The remaining notes are on the crystal's structure and ground state.", "The magnetic order is undecided, since the lowest states are too close to rank with confidence."], "on_the_method": {"known_error": "We have no test on magnets or on bands as narrow as its electrons', whose masses depend strongly on the functional and the U, and whose real carriers often hop as small polarons."}}, "run_times": {"this_property": ["r²SCAN+U single point with band energies, 6 runs (22 atoms, 180 k-points, spin-polarised): from 15 s (bands at 1 k-point) to 76 s (bands at 320 k-points) on 16 vCPUs (Intel Xeon), summing to 5.3 min.", "BoltzTraP2, band interpolation and Boltzmann transport (22 atoms, 6 bands, 586 irreducible k-points): 7 s on 4 vCPUs (AMD EPYC).", "Together these used 85 vCPU-minutes."]}}